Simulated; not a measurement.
{"formula": "Ag3P11", "space_group": "Cm", "property": "vacancy", "of": {"defect": "Ag vacancy", "site": ["Ag", "2a", 0.2921, 0, 0.0269], "charge": 0}, "method": {"name": "r²SCAN supercell, relaxed in a fixed cell", "program": "dft", "known_error": "In 25 pure metals the vacancy's energy was 0.3 eV from the measured one on average and up to 1.1 eV off, and five vacancies other than O's in compounds with a gap were 0.2 to 1.1 eV too low; no alloy or metallic compound was checked, and of magnetic compounds only two oxides, whose O vacancies were 0.3 and 0.9 eV too high."}, "notes": ["It is in a supercell of 84 atoms that repeats every 13.0 Å.", "In the compound the chemical potential of Ag is at most its element's, and wherever it is lower, the vacancy costs less by as much.", "This functional tends to spread holes that may really be localised, with a distortion and a deep level, and no starting structure was made to localise a single one.", "Only the neutral defect was calculated, though in a crystal with a gap a charged one may cost less.", "An element's sites are numbered in the order in which the structure lists them."], "caution": "Some of these results are doubtful; see the notes after them.", "values": {"formation_energy_with_its_atom_put_in_its_element_eV": 0.75, "the_same_with_no_atom_moved_eV": 0.89, "element_as": "fcc Ag (space group Fm-3m)", "change_of_net_moment_muB": null}, "structure": {"cell": {"a": 13.049, "b": 7.587, "c": 6.637, "beta": 118.92}, "sites": [["Ag", "2a", 0, 0, 0], ["Ag", "2a", 0.2921, 0, 0.0269], ["Ag", "2a", 0.589, 0, 0.7982], ["P", "2a", 0.0832, 0, 0.7245], ["P", "2a", 0.4917, 0, 0.0485], ["P", "2a", 0.8104, 0, 0.0399], ["P", "4b", 0.0209, 0.2443, 0.5272], ["P", "4b", 0.0802, 0.2713, 0.2622], ["P", "4b", 0.2627, 0.3507, 0.498], ["P", "4b", 0.3333, 0.2775, 0.2676]], "relaxed_in": "r²SCAN", "starting_structure": "a measured one from the Crystallography Open Database"}, "ground_state": {"method": "r²SCAN", "program": "dft", "energy_above_hull_meV_per_atom": 0, "magnetic_order": "none"}, "notes_on_the_results": {"notes": ["Of the sites that DFT relaxed, the cheapest is Ag2.", "Relaxing moves the nearest atoms: 4 P by 0.09 Å inwards on average.", "It has no moment in this cell, where both spins share an odd number of electrons equally, though a lone vacancy would have at least one unpaired. The crystal's gap in r²SCAN is 0.97 eV, and the vacancy leaves 1.0 holes in the valence band or near it. Electrons or holes crowd the band of so small a cell, and an estimate of that, 0.23 eV, has been taken off the energy. Even so, the vacancy's energy can lie 0.5 eV from a lone one's.", "A learned potential (PET-OMat) gave DFT its first guesses, and found no other low minimum by pushing the atoms around this vacancy. Also relaxed: Ag1, 0.03 eV higher (its largest move is P's 0.09 Å); Ag3, 0.22 eV higher (its largest move is P's 0.11 Å).", "The remaining notes are on the crystal's structure and ground state.", "At its size, the gap in r²SCAN is typically 20 to 40% too narrow, by our tests, and can be under half the real one."]}, "run_times": {"this_property": ["The learned potential PET-OMat, relaxations of a supercell with a vacancy (83 atoms, 3 defect positions): 63 s on 16 vCPUs (AMD EPYC).", "r²SCAN relaxation in a fixed cell, 4 runs (9 k-points): from 32 s (84 atoms, 5 steps) to 38 s (83 atoms, 5 steps) on 16 vCPUs (AMD EPYC), summing to 2.4 min.", "r²SCAN single point, 12 runs: from 8 s (14 atoms, 162 k-points) to 61 s (83 atoms, 9 k-points, spin-polarised) on 16 vCPUs (AMD EPYC), summing to 8.8 min.", "r²SCAN single point (14 atoms, 54 k-points): 11 s on 4 vCPUs (AMD EPYC).", "Together these used 3.3 vCPU-hours.", "Its runs, timed or not, include those on the perfect crystal, but not any shared ones behind its element's energy."]}}